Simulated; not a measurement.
{"material": "an amorphous solid of 55.0% SiO₂, 25.0% Na₂O, 11.0% CaO, 8.0% MgO, 1.0% Al₂O₃ by moles", "nominal_atomic_percent": {"Al": 0.71, "Ca": 3.89, "Mg": 2.83, "Na": 17.67, "O": 55.48, "Si": 19.43}, "how_its_cells_were_made": "The learned potential PET-MAD-S 1.6 cooled 6 melts of about 100 atoms (starting temperature 3600 to 4000 K) at 79 to 87 K/ps, with its pressure corrected to DFT's, to 45% of their starting temperature, and then to 300 K in a few ps. VASP, in r²SCAN+rVV10 without spin, then relaxed each glass's atoms and volume at 0 K. Springs kept the hot anions from pairing. So fast a quench leaves more disorder than a real glass has, and the composition may really crystallise or unmix.", "cells": 6, "density": {"method": "The volume that VASP's r²SCAN+rVV10 gave after the learned potential's quench.", "known_error": "It was 4% from the measured density (root mean square) in 45 oxide glasses and dense films.", "caution": "Some of these results are doubtful; see the notes after them.", "g_per_cm3": 2.54, "notes_on_the_results": {"caution": ["In cell 2, 6.9% of the volume lies over 2.2 Å from any atom, where another cell of this glass has 0%. Such holes can put the density, the conductivity and the dielectric constants far under a dense film's."]}}, "thermal_conductivity": {"method": "Calculated by the harmonic theory of Allen and Feldman, in r²SCAN+rVV10 without spin, by our plane-wave PAW DFT code. That relaxed each cell's atoms again at its volume, to 0.003 eV/Å, and found its force constants by perturbation theory, at 500 eV and Γ. They were interpolated to 4×4×4 wavevectors, with the long-ranged forces of the Born charges. A mode's diffusivity sums its couplings to the others by the heat flux, and we gave that sum's delta function a Gaussian's standard deviation of 1.1 to 1.2 meV, which is four spacings of the lower half of the modes. The modes have Bose–Einstein statistics, and the structure is frozen at every temperature. Anharmonicity, the long free paths of sound waves, any electrons' heat and a film's interfaces are left out.", "known_error": "It usually reads low, and it failed its check on films. For about 55 bulk oxide glasses at room temperature, it gave a median 0.8 of the measured value, and 0.65 to 1.1 for eight in ten. About a quarter of those were measured as diffusivities, which we multiplied by our own heat capacities. For 19 oxide and nitride films the median was 0.8 too, but that range was 0.5 to 1.6, and it predicted the changes between one laboratory's films no better than assuming none. In–Zn and In–Ga–Zn oxides read 0.45 to 0.75, and no oxide of Hf or Zr could be checked. Other temperatures are nearly unchecked, and the cold values can be much lower still, as Si₃N₄'s was at 100 K.", "numerical_tests": "In tests on three to fourteen oxide cells each, other k-points, a higher cutoff or HSE06 moved the value at 300 K by under 2%. Twice the atoms moved Al₂O₃'s by 2%, and SiO₂'s by −1 ± 8%. VASP's force constants, with our own sum, agreed within 3% in two cells.", "at_300_k_w_per_m_k": 0.777, "its_standard_error_over_the_cells": 0.03, "by_cell_at_300_k_w_per_m_k": {"1": 0.788, "2": 0.629, "3": 0.817, "4": 0.749, "5": 0.887, "6": 0.791}, "thermal_diffusivity_at_300_k_mm2_per_s": 0.37, "by_temperature_w_per_m_k": {"100 K": 0.449, "150 K": 0.59, "200 K": 0.677, "250 K": 0.735, "300 K": 0.777, "400 K": 0.832, "500 K": 0.866, "600 K": 0.888}}, "minimum_thermal_conductivity": {"method": "Cahill and Pohl's formula, for comparison, with the speeds of sound from Voigt's averages of VASP's r²SCAN+rVV10 elastic constants. For those a learned potential proposed how the ions follow a strain.", "known_error": "For about 75 oxides and nitrides, the value at 300 K was a median 1.0 times the measured one, and 0.7 to 1.6 for eight in ten. Such cells' Young's moduli average about a fifth under the measured ones, so the speeds are probably a tenth low.", "longitudinal_and_transverse_speeds_km_per_s": [5.5, 3.12], "at_300_k_w_per_m_k": 1.0, "at_high_temperature_w_per_m_k": 1.1}, "thermodynamics": {"method": "Our harmonic sums over the same r²SCAN+rVV10 modes of our DFT code, at constant volume.", "known_error": "They weren't checked against measurements. They leave out anharmonicity, expansion, the glass transition and the configurational entropy.", "heat_capacity_j_per_g_k": {"100 K": 0.355, "150 K": 0.525, "200 K": 0.652, "250 K": 0.75, "300 K": 0.827, "400 K": 0.938, "500 K": 1.01, "600 K": 1.06}, "vibrational_entropy_at_300_k_j_per_k_and_mole_of_atoms": 18.4, "zero_point_energy_mev_per_atom": 82.7}, "vibrations": {"method": "Our sums over the same harmonic r²SCAN+rVV10 modes and Allen–Feldman diffusivities of our DFT code, with the cells pooled. A participation ratio is 1 where all atoms share a mode's energy equally.", "known_error": "They weren't checked against measurements. In four cells of various glasses, VASP's wavenumbers agreed within about 5 cm⁻¹ (root mean square). So small a cell describes the lowest band poorly, and overstates a localised mode's participation ratio.", "columns": ["per cent of the modes", "their mean diffusivity in mm²/s", "per cent of the conductivity at 300 K", "their mean participation ratio at Γ", "per cent of the infrared intensity at Γ, by the Born charges of every cell"], "by_wavenumber_per_cm": {"0 to 100": [8.1, 0.7, 21.9, 0.32, 0.8], "100 to 200": [18.3, 0.496, 34.0, 0.36, 3.6], "200 to 300": [17.1, 0.376, 22.6, 0.38, 6.2], "300 to 400": [12.5, 0.239, 9.4, 0.38, 6.4], "400 to 500": [10.9, 0.216, 6.3, 0.37, 10.0], "500 to 600": [6.5, 0.159, 2.4, 0.29, 5.1], "600 to 700": [3.9, 0.1, 0.7, 0.21, 2.9], "700 to 800": [4.1, 0.095, 0.6, 0.17, 5.3], "800 to 900": [2.3, 0.049, 0.1, 0.08, 8.0], "900 to 1000": [7.0, 0.136, 0.8, 0.16, 26.6], "1000 to 1100": [7.4, 0.189, 0.9, 0.17, 20.0], "1100 to 1200": [2.0, 0.229, 0.2, 0.1, 5.0]}}, "dielectric_response": {"method": "Perturbation theory in r²SCAN+rVV10 by our DFT code, on a shifted 2×2×2 mesh, with the ions' part from the harmonic modes at Γ. One soft mode can dominate that part in a cell, so these are medians over every cell.", "known_error": "These weren't themselves checked against measurements. In 356 oxide cells both constants were a median 2% above those of a method in VASP, whose static constant erred by about 25% against measured oxides. That one was 1.6 to 1.8 times too high for five of nine films with much La or Zr, and only 0.4 to 0.6 of the four highest measured constants, those of Nb₂O₅, SrTa₂O₆, LaLuO₃ and a bismuth borate.", "electronic_dielectric_constant": 2.38, "static_dielectric_constant": 7.32, "mean_born_charges_e": {"Al": 2.61, "Ca": 2.25, "Mg": 1.9, "Na": 1.06, "O": -1.64, "Si": 2.89}}, "run_times": ["r²SCAN+rVV10 relaxation, perturbation theory with a field and Allen–Feldman sums in our DFT code, 6 runs (99 to 103 atoms): 451 to 662 s each on 16 vCPUs (AMD EPYC)."]}